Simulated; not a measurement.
{"material": "amorphous Al₂Mg₂O₅ on Ge", "family": "amorphous insulators on silicon, germanium and other cubic channels", "design": {"channel": "Ge", "host": "Mg", "guest": "Al", "share": 0.5, "nitrogen": 0}, "what": "band alignment of amorphous Al₂Mg₂O₅ and Ge(001), as the mean of 10 stacks", "method": "A stack is periodic, with two abrupt interfaces on Ge(001), and has no native oxide, interlayer, hydrogen or fixed charge. The insulator has just enough extra anions to take the electrons of the faces' cut bonds. The insulator was melted and quenched between the faces by the learned potential PET-MAD, with every mass set to 25 u, under restraints that keep the channel whole, its back bonds free of anions, the anions apart and the film unpolarised. Then r²SCAN relaxed it for up to about eight steps at one k-point, with the channel's inner planes held, and lined up the two sides by the potentials at their atoms. The insulator's edges are medians over 6 cells of the glass alone, which PET-MAD quenched and r²SCAN relaxed. They are from PBE0 with 1/ε∞ of exact exchange, in one snapshot of PET-MAD's zero-point and 300 K vibrations. The channel's edges are HSE06's at r²SCAN's lattice, with the valence edge raised as spin–orbit coupling raises r²SCAN's. The code is our DFT code, but for the channel's lattice and spin–orbit shift and the glass's ε∞, which are VASP's. The optical permittivity is from r²SCAN in VASP.", "check_against_measurements": {"summary": "This method failed its check, against internal photoemission from one group on 12 channels and photoemission from seven groups on silicon. Between channels, a change in the insulator's conduction edge over the channel's valence edge was 0.68 eV off (root mean square), where 0.5 was allowed and predicting no change gives 0.70. A change of insulator was 0.69 eV off for electrons, against 0.64, and 0.87 for holes, against 0.92. Without silica, both were about twice as far off as predicting no change. Against internal photoemission, the conduction edges of insulators other than silica lay 0.5 eV too low on silicon, on average, and 0.5 eV too high on germanium. Barriers for holes were 0.7 eV too high on average, and Al₂O₃'s and HfO₂'s on silicon 0.9 to 2.3 eV too high. Nine of the alloy channels weren't compared, SiGe among them. The channel's gap, which the barrier for electrons subtracts, is unchecked, as are the density, the permittivity and the bonds.", "properties": {}}, "caveats": ["The potential feels no long-range field, and it sets where the ions near the interface end up, and so the interface's dipole. Melting eight pairs again in r²SCAN moved their mean barriers by up to 0.7 eV, and the standard errors leave that out.", "A stack has a gap if r²SCAN gives it over 0.3 eV at its one k-point. The others are averaged in, and the mean is unsound if they are the majority.", "By our own rule, a cell is partly crystallised if its cations' strongest Bragg peak is over half a perfect crystal's. Glassy ones have 0.15 to 0.4 of it, and some lie between.", "The hybrid's gaps of these glasses can miss those of real films by about 2 eV either way. Silica's is 9.9 eV against a measured 8.9 (Afanas'ev and Stesmans, 2000)."], "against_photoemission": "This very pair wasn't compared. In the check's Al₂O₃ on Ge, the insulator's conduction edge over the channel's valence edge is 0.58 eV above one group's measured value, and the barrier for holes is 0.48 eV above what follows from that group's gap of the insulator. This design may miss by another amount.", "percent_of_stacks_with_a_gap": 90.0, "channel_gap_ev": 0.618, "values": {"electron_barrier_ev": 2.517, "hole_barrier_ev": 3.456, "insulator_gap_ev": 6.592, "density_g_cm3": 2.834, "optical_permittivity": 2.681}, "standard_errors_of_sampling": {"electron_barrier_ev": 0.186, "hole_barrier_ev": 0.192, "insulator_gap_ev": 0.078, "density_g_cm3": 0.048, "optical_permittivity": 0.031}, "standard_deviation_between_stacks_ev": 0.576, "with_the_glass_edges_from": {"r2scan": {"electron_barrier_ev": 1.775, "hole_barrier_ev": 1.572}, "hse06": {"electron_barrier_ev": 1.976, "hole_barrier_ev": 2.424}, "dielectric_dependent_pbe0_at_rest": {"electron_barrier_ev": 2.67, "hole_barrier_ev": 3.691}}, "partly_crystallised_but_counted_with_the_rest": {"stacks": "0 of 10", "cells_of_the_glass": "0 of 6"}, "definitions": "The barrier for holes is the channel's valence edge less the insulator's, and that for electrons is the insulator's conduction edge less the channel's. By our own rule, the glass's valence edge passes over one filled level for every 20 anions, which in oxides usually puts it 0.2 to 0.7 eV under the highest, and with nitrogen can put it further. Its conduction edge passes over up to as many empty levels that are spread over fewer than ten atoms.", "run_times": ["r²SCAN and HSE06 on the channel's crystal in our DFT code (8 atoms): 44 s on 16 vCPUs (Intel Xeon).", "melt, quench and vibrations of the glass with PET-MAD, 6 runs (126 atoms): 1,269 to 2,663 s each on 4 vCPUs (AMD EPYC, Intel Xeon).", "r²SCAN relaxation of the glass in our DFT code, 6 runs (126 atoms): 90 to 244 s each on 16 vCPUs (AMD EPYC, Intel Xeon).", "levels of the glass in our DFT code, once with HSE06 and twice with dielectric-dependent PBE0, 6 runs (126 atoms): 185 to 324 s each on 16 vCPUs (AMD EPYC).", "melt and quench of the insulator on the channel with PET-MAD, 10 runs (257 atoms): 629 to 1,171 s each on 16 vCPUs (AMD EPYC, Intel Xeon).", "r²SCAN relaxation of the stack in our DFT code, 10 runs (257 atoms): 228 to 508 s each on 16 vCPUs (AMD EPYC, Intel Xeon)."]}